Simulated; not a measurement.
{"formula": "Ba2InSbSe5", "space_group": "Cmc2_1", "property": "band gap", "method": {"name": "HSE06, without phonons or spin–orbit coupling, but for the values that name the coupling", "program": "dft", "known_error": "In our tests on 150 semiconductors to which it gave 1 to 4 eV, HSE06 missed the measured gap by 0.3 eV on average, and was up to about 1 eV too narrow in ionic ones."}, "notes": ["HSE06's band edges were sought on its k-mesh, at points where the ground state's bands lie at or near their edges, and where its own levels pointed to a narrower gap. So a place that symmetry doesn't fix is usually taken from those bands, and is only rough.", "The change that spin–orbit coupling makes to the gap is from HSE06 made self-consistent with it.", "Coordinates of k are in the reciprocal axes of the conventional cell."], "structure": {"cell": {"a": 4.304, "b": 19.022, "c": 13.157}, "sites": [["Ba", "4a", 0, 0.1134, 0], ["Ba", "4a", 0, 0.1297, 0.3788], ["In", "4a", 0, 0.4393, 0.2418], ["Sb", "4a", 0, 0.218, 0.6658], ["Se", "4a", 0, 0.0439, 0.6306], ["Se", "4a", 0, 0.2836, 0.0252], ["Se", "4a", 0, 0.3104, 0.3213], ["Se", "4a", 0, 0.3545, 0.687], ["Se", "4a", 0, 0.4963, 0.9121]], "relaxed_in": "r²SCAN+rVV10", "starting_structure": "a measured one from the Crystallography Open Database"}, "values": {"band_gap_eV": 1.48, "gap_type": "indirect", "valence_top_at": "near k = (0.27, 0.95, 0.01)", "conduction_bottom_at": "Γ", "least_direct_gap_eV": 2.03, "least_direct_gap_at": "Γ", "band_gap_with_spin_orbit_eV": 1.45, "least_direct_gap_with_spin_orbit_eV": 1.97}, "measured": ["The measured optical gap is 1.92 eV, at an unstated temperature, taken here to be of the form with space group Cmc2_1 (from a paper on the web site osti.gov).", "A measured optical gap includes the effect of vibrations, which usually narrow it, by as much as 1 eV in the widest gaps. The exciton's binding lowers it too, and only some calculations include that. It can lie above a calculated one where the gap is indirect or forbidden, or where it is read from a Tauc plot, which depends on the kind of transition that is assumed.", "Measured: band gap 1.92 eV (powder)."], "ground_state": {"method": "r²SCAN+rVV10", "program": "dft", "energy_above_hull_meV_per_atom": 0, "band_gap_eV": 1.12, "band_gap_with_spin_orbit_eV": 1.09, "magnetic_order": "none"}, "run_times": {"this_property": ["HSE06 single point with band energies (18 atoms, 40 k-points, bands at 2 k-points): 65 s on 32 vCPUs (AMD EPYC).", "HSE06 single point with band energies (18 atoms, 10 k-points, bands at 1 k-point): 40 s on 16 vCPUs (Intel Xeon).", "HSE06+SOC single point with band energies (18 atoms, 10 k-points, bands at 1 k-point): 5.3 min on 32 vCPUs (Intel Xeon).", "Together these used 3.6 vCPU-hours."]}}